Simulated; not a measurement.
{"formula": "ErPdBi", "space_group": "F-43m", "property": "the elastic constants, and the bulk, shear and Young's moduli, in a hybrid", "method": {"name": "small strains in a hybrid, starting from the crystal as relaxed in r²SCANh", "program": "dft", "run_in": "r²SCANh", "as_run": ["The DFT code strained the relaxed crystal in r²SCANh. Its stresses are corrected for a coarse k-mesh by runs of r²SCAN. r²SCAN has next to no gap there, so a second coarse mesh checks that correction. With unscreened exchange a metal's shear constants may be further off."], "in_general": "The crystal is strained slightly along each independent direction, in the hybrid that relaxed it and its own magnetic order. Each cell's atoms are relaxed on a coarse k-mesh, and r²SCAN's change of stress on a fine one corrects for that, except in a magnetic or correlated insulator, or where a strain nearly closes r²SCAN's gap. The moduli are Hill's means at 0 K. The DFT code relaxes the crystal and each strained cell's atoms, and gives the stresses. Our own scripts combine them and fit the constants.", "caveats": ["Those differ slightly, which adds to the error of any difference between the runs, and can by itself fail a check.", "Our PAW files hold the 4f electrons of Er in the core, as those of a trivalent ion, so its 4f moments and levels are left out unless a method treats that shell by name."]}, "caution": "Some of these results are doubtful; see the notes after them.", "values": {"bulk_modulus_in_GPa": 93, "shear_modulus_in_GPa": 45, "Young's_modulus_in_GPa": 116}, "structure": {"cell": {"a": 6.618}, "sites": [["Er", "4a", 0, 0, 0], ["Pd", "4c", 0.25, 0.25, 0.25], ["Bi", "4b", 0.5, 0.5, 0.5]], "relaxed_in": "r²SCANh", "starting_structure": "a calculated one from the Materials Project"}, "notes_on_the_results": {"notes": ["The DFT code strained the relaxed crystal in r²SCANh. Its stresses are corrected for a coarse k-mesh by runs of r²SCAN. r²SCAN has next to no gap there, so a second coarse mesh checks that correction. With unscreened exchange a metal's shear constants may be further off.", "Elastic constants in GPa (atoms relaxed under strains of about 2%): C₁₁ = 147, C₁₂ = 65.5, C₄₄ = 48.2.", "A polycrystal, by Hill's mean: bulk modulus 92.6 GPa, shear modulus 45.0 GPa, Young's modulus 116 GPa, Poisson's ratio 0.29.", "With 512 k-points on the coarse mesh in place of 343, the bulk and shear moduli are 92.6 and 45.1 GPa, and single strains' stiffnesses move by up to 1%.", "Held at r²SCANh's lattice and not its own, and with its atoms relaxed, r²SCAN gives a bulk modulus of 93.4 GPa and a shear modulus of 43.8 GPa."], "on_the_method": {"caveats": ["With 512 k-points on the coarse mesh in place of 343, the bulk and shear moduli are 92.6 and 45.1 GPa, and single strains' stiffnesses move by up to 1%."]}}, "run_times": {"this_calculation": ["r²SCAN relaxation in a fixed cell for the elastic constants (3 atoms, 16×16×16 k-mesh, 1 step): 14 s on 4 vCPUs (AMD EPYC).", "r²SCAN relaxation in a fixed cell for the elastic constants, 2 runs (3 atoms, 16×16×16 k-mesh, 4 steps): 31 to 44 s each on 16 vCPUs (AMD EPYC).", "r²SCANh relaxation in a fixed cell for the elastic constants, 2 runs (3 atoms, 7×7×7 k-mesh): 77 s (1 step) and 2.0 min (3 steps) on 16 vCPUs (AMD EPYC).", "r²SCAN single point for the elastic constants, 4 runs (3 atoms): from 6 s (7×7×7 k-mesh) to 8 s (8×8×8 k-mesh) on 4 vCPUs (AMD EPYC), summing to 28 s.", "r²SCAN single point for the elastic constants, 2 runs (3 atoms, 16×16×16 k-mesh): 36 to 40 s each on 4 vCPUs (AMD EPYC).", "r²SCANh single point for the elastic constants, 2 runs (3 atoms, 8×8×8 k-mesh): 51 to 97 s each on 16 vCPUs (AMD EPYC).", "Together these used 2.0 vCPU-hours."]}}